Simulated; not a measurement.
{"subject": "A step of wet etching: the Si–Si bond of SiH(OH)–Si on an edge of a ten-atom cage cut from silicon and capped with H, as on a (100) face, attacked in water by H₂O₂ with HCl, as an oxidant, with 3 further water molecules", "context": "The cluster is a free molecule that stands for one site of silicon, with no lattice to hold it. The etchant is met in the SC-2 clean. Clusters and etchants are crossed systematically, so this needn't be a workable etch, and one step's rate isn't a film's etch rate.", "cluster_smiles": "O[SiH:1]1[SiH]2[SiH2][SiH]3[SiH2][SiH]([SiH2]2)[SiH2][SiH:2]1[SiH2]3", "etchant_smiles": "[OH:3][OH:4].Cl", "numbered_atoms": "1 is the centre, 2 leaves it, and 3 or an atom like it attacks, and parts from 4. Protons on N, O, S and halogens are free to move, so the names are of the starting forms.", "total_charge": 0, "method": {"search": "A learned potential (OrbMol-v2), with a correction for the solvent that we fitted to DFT, searched at random for the complexes, intermediates and saddles, with protons passing directly or by way of the other molecules. It kept only paths on which the named etchant breaks the named bond, though a water may bind the centre too, and which leave the cluster's other bonds whole. So an attack by another of the molecules, on another bond or on a capping group may be faster. Most of that search ran on a quicker network that we taught to copy the potential, which then refined the lowest. All structures are closed shells, so no path by way of radicals, or of the solid's own electrons and holes, was searched.", "structures_and_vibrations": "B3LYP-D4 in PySCF, in a C-PCM continuum of water with SMD's radii (but at least 2 Å for metals), then converged the lowest candidates, followed each saddle downhill to both its ends by relaxations in short steps, and gave the vibrations, by differences of its forces. Its basis is def2-SVP on H to F, and def2-TZVP on heavier atoms without the main groups' f functions, with diffuse functions on N, chalcogens and halogens. Every structure, vibration and energy here is from DFT or beyond. ", "energies": "Final energies are single points by PySCF, in the def2-TZVPD basis with density fitting, in SMD's continuum of water at 25 °C, with SMD18's radii for Br and I and at least 2 Å for each metal. Elements past Kr have def2's scalar-relativistic core potentials, and there is no other relativity, no spin–orbit coupling and no counterpoise correction. The second continuum is C-PCM, with 1.2 times the van der Waals radii (1.32 Å for H, and at least 2.4 Å for metals) and no surface tensions. The values in a vacuum are on the same structures. There most ions with two or more negative charges don't bind their last electrons, which only the basis holds in. CCSD(T) is a composite estimate of its basis limit in a vacuum, with ωB97M-V's solvation energy added: Hartree–Fock in quadruple zeta, MP2's correlation extrapolated from triple and quadruple zeta (both by PySCF), and Psi4's DLPNO-CCSD(T) less its local MP2 in triple zeta, with its normal cut-offs, but for a tight one on pairs and looser ones on triples. The bases are jun-cc-pV(n+d)Z for H, B to F and Al to Cl, cc-pwCVnZ for the d block, and aug-cc-pwCVnZ less its highest diffuse shell for the heavier p block, with core potentials from Cu on. The d block's outer cores and the heavier p block's d shells are correlated, and other cores are frozen. On 14 small reactions of ours, the local approximation was 0.014 eV (0.6% of their mean size) from canonical CCSD(T) on average, and at most 0.04 eV (3%), and bound every complex a little too weakly.", "charges_and_bond_orders": "Charges, Wiberg's bond orders (both in intrinsic atomic orbitals) and frontier levels are ωB97M-V's in SMD. Atoms are numbered by their lines in that point's own structure, and angles are in degrees.", "free_energies": "A free energy adds to each method's energy the zero-point and thermal terms of a rigid rotor and harmonic oscillator, with Grimme's free-rotor entropy for soft modes, at 1 mol/L. Each state is the lowest arrangement that was found for it, with no symmetry number or entropy of conformers, so values are for one bond. Changes of conformer and of hydrogen bonds, the moves of protons away from an intermediate's centre or within the reactants' and products' complexes, and a metal's uptake of water are all taken to be fast.", "barriers_and_rates": "The barrier is the largest rise in free energy along the path, from the separate reactants, their complex, or any intermediate that is reached before that rise's top. B3LYP-D4, with estimated thermal terms, judges which minima off the path are so reached. But where such a minimum seemed deep enough to raise the barrier, and its way in lay within about 30 kJ/mol of that top, ωB97M-V at 25 °C settles it for all methods. Every method's barrier is along the path that is lowest by ωB97M-V, which needn't be its own lowest. Rates are Eyring's, with no tunnelling or recrossing. The continuum is that of pure water at 25 °C at every temperature, which is a rough stand-in for a hot or concentrated bath, and its own entropy is counted in the energy. Bringing molecules together costs a gas's entropy here, so a barrier from the separate reactants probably grows too fast with temperature, by roughly 15 kJ/mol in 100 K, and these rates give no reliable activation energy."}, "known_errors": "These calculations missed their check against measurements, in every method. On 31 measured rates of molecules in water, ωB97M-V's barriers are 13 kJ/mol (17%) off on average, which is over a hundredfold in rate. It orders 49 of 53 clearly different pairs of molecules' rates rightly, but its differences are about as far off as the measured ones are large. Against 19 etch rates of Si, Ge and their compounds, each taken as one site's barrier, it's 27 kJ/mol (30%) off, and orders only 16 of 21 clear pairs rightly, so it doesn't predict selectivities. Its 22 activation energies are 30 kJ/mol (51%) too low on average. No molecule tested an oxidation, fluoride's attack on Si, or any bond of Si or Ge but Si–O, and nothing tested HfO₂, ZrO₂, a low-k film or any III–V compound but AlN. For Si–Si and Si–H bonds, ωB97M-V's barriers are 4 kJ/mol (5%) off on average against five etch rates of silicon, in baths with no oxidant. In our oxidations by peroxides, ωB97M-V is on average 14 kJ/mol (about 12% of the barrier) above CCSD(T) at 100 highest saddles whose O–O is over 1.7 Å, by up to 49, but on average level with it at 292 shorter ones. So a barrier with a long O–O is probably too high, and its choice between two mechanisms with unlike O–O lengths is unreliable. The products' complex is the lowest oxidised form that was found, which may lie further steps beyond the last saddle. In our own tests, three new searches in place of the one, with an earlier and less thorough way of following them up, moved 102 barriers by 4 kJ/mol (6%) on average, 13 of them by over 10, and by at most 26. Converging and vibrating the structures again in a triple-zeta basis on every atom moved 21 smaller cases' barriers by 1.2 kJ/mol (1.4%) on average, and by at most 4. The forces leave out the grid's response. Adding it, on a finer grid, moved 34 structures' free energies by 0.3 kJ/mol on average (0.4% of a typical barrier), and by at most 3.", "separate_reactants": {"about": "The zero of every level is the cluster alone at 1 mol/L, and the etchant together with its waters at 1 mol/L, each in the continuum. That leaves out the coming together of Cl⁻, H₃O⁺ and H₂O₂ from a dilute bath, whose free energy is +42 kJ/mol by ωB97M-V at 1 mol/L, from three waters round each.", "cluster": {"centre": "Si2", "centre's_charge": 0.74, "centre's_neighbours": [{"atoms": "Si2–Si10", "group": "SiH(Si)(Si), which leaves", "length_ang": 2.351, "bond_order": 0.94, "charge": -0.02}, {"atoms": "Si2–O1", "group": "OH", "length_ang": 1.675, "bond_order": 0.75, "charge": -0.9, "hydrogen_bonds_accepted": 0, "angle_from_the_leaving_atom": 111}, {"atoms": "Si2–Si3", "group": "SiH(Si)(Si)", "length_ang": 2.344, "bond_order": 0.97, "charge": 0.01, "angle_from_the_leaving_atom": 110}, {"atoms": "Si2–H13", "group": "H", "length_ang": 1.492, "bond_order": 0.9, "charge": -0.15, "angle_from_the_leaving_atom": 109}], "highest_filled_eV": -9.195, "lowest_empty_eV": 0.374}, "etchant_with_its_waters": {"molecules": "H₂O₂ + Cl⁻ + H₃O⁺ + 2 H₂O", "highest_filled_eV": -9.955}}, "mechanism": "oxidation in several steps", "lowest_path_found": [{"point": "the reactants' complex", "molecules": "Si₁₀H₁₆O + H₂O₂ + Cl⁻ + H₃O⁺ + 2 H₂O", "free_energy_at_25_C_kJ_per_mol": {"ωB97M-V": 19.7, "PBE0-D3(BJ)": 12.8, "r²SCAN-D4": 14.9, "LC-ωPBE-D3(BJ)": 19.5, "ωB97M-V in C-PCM": 22.6}, "energy_without_thermal_terms_by_ωB97M-V_kJ_per_mol": -45.5, "centre": "Si2", "centre's_charge": 0.72, "centre's_neighbours": [{"atoms": "Si2–Si10", "group": "SiH(Si)(Si), which leaves", "length_ang": 2.349, "bond_order": 0.95, "charge": -0.01}, {"atoms": "Si2–O1", "group": "OH", "length_ang": 1.678, "bond_order": 0.72, "charge": -0.86, "hydrogen_bonds_accepted": 1, "angle_from_the_leaving_atom": 110}, {"atoms": "Si2–Si3", "group": "SiH(Si)(Si)", "length_ang": 2.35, "bond_order": 0.95, "charge": -0.02, "angle_from_the_leaving_atom": 110}, {"atoms": "Si2–H19", "group": "H", "length_ang": 1.486, "bond_order": 0.93, "charge": -0.12, "angle_from_the_leaving_atom": 111}]}, {"point": "saddle 1", "what": "Between the two ends of its descents, Si2–O12 forms and H40 moves from O12 to O16.", "unstable_mode_per_cm": "473i", "that_mode_mostly_changes": ["O12–H40", "O16–H40"], "free_energy_at_25_C_kJ_per_mol": {"ωB97M-V": 42.9, "PBE0-D3(BJ)": 50.4, "r²SCAN-D4": 47.4, "LC-ωPBE-D3(BJ)": 40.4, "ωB97M-V in C-PCM": 41.8}, "energy_without_thermal_terms_by_ωB97M-V_kJ_per_mol": -9.1, "note": "By ωB97M-V, with the thermal terms, it lies under a neighbouring minimum, and so is no barrier from that side.", "centre": "Si2", "centre's_charge": 0.63, "centre's_neighbours": [{"atoms": "Si2–Si10", "group": "SiH(Si)(Si), which leaves", "length_ang": 2.363, "bond_order": 0.94, "charge": 0.02}, {"atoms": "Si2–O1", "group": "OH₂", "length_ang": 1.966, "bond_order": 0.38, "charge": -0.71, "hydrogen_bonds_accepted": 0, "angle_from_the_leaving_atom": 91}, {"atoms": "Si2–Si3", "group": "SiH(Si)(Si)", "length_ang": 2.349, "bond_order": 0.96, "charge": 0.03, "angle_from_the_leaving_atom": 113}, {"atoms": "Si2–O12", "group": "O(O)", "length_ang": 1.951, "bond_order": 0.4, "charge": -0.43, "hydrogen_bonds_accepted": 1, "angle_from_the_leaving_atom": 88}, {"atoms": "Si2–H19", "group": "H", "length_ang": 1.482, "bond_order": 0.91, "charge": -0.14, "angle_from_the_leaving_atom": 127}], "other_changing_bonds": [{"atoms": "O12–H40", "length_ang": 1.237, "bond_order": 0.39}, {"atoms": "O16–H40", "length_ang": 1.182, "bond_order": 0.45}]}, {"point": "intermediate 1", "what": "an adduct", "molecules": "Si₁₀H₁₈O₃ + Cl⁻ + H₃O⁺ + 2 H₂O", "free_energy_at_25_C_kJ_per_mol": {"ωB97M-V": 46.5, "PBE0-D3(BJ)": 55.9, "r²SCAN-D4": 52.5, "LC-ωPBE-D3(BJ)": 46.6, "ωB97M-V in C-PCM": 48.4}, "energy_without_thermal_terms_by_ωB97M-V_kJ_per_mol": -11.0, "centre": "Si2", "centre's_charge": 0.65, "centre's_neighbours": [{"atoms": "Si2–Si10", "group": "SiH(Si)(Si), which leaves", "length_ang": 2.364, "bond_order": 0.94, "charge": 0.02}, {"atoms": "Si2–O1", "group": "OH₂", "length_ang": 2.071, "bond_order": 0.32, "charge": -0.72, "hydrogen_bonds_accepted": 0, "angle_from_the_leaving_atom": 88}, {"atoms": "Si2–Si3", "group": "SiH(Si)(Si)", "length_ang": 2.349, "bond_order": 0.96, "charge": 0.02, "angle_from_the_leaving_atom": 112}, {"atoms": "Si2–O12", "group": "O(O)", "length_ang": 1.853, "bond_order": 0.47, "charge": -0.49, "hydrogen_bonds_accepted": 1, "angle_from_the_leaving_atom": 89}, {"atoms": "Si2–H19", "group": "H", "length_ang": 1.482, "bond_order": 0.91, "charge": -0.14, "angle_from_the_leaving_atom": 127}]}, {"point": "saddle 2", "what": "Between the two ends of its descents, Si10–O12 forms, Si2–Si10 breaks, O12–O13 breaks, H38 moves from O1 to O15 and H41 moves from O17 to O13.", "unstable_mode_per_cm": "74i", "that_mode_mostly_changes": ["Si10–O12", "O12–O13", "O13–H41"], "free_energy_at_25_C_kJ_per_mol": {"ωB97M-V": 101.5, "PBE0-D3(BJ)": 94.8, "r²SCAN-D4": 74.5, "LC-ωPBE-D3(BJ)": 113.7, "ωB97M-V in C-PCM": 107.8}, "energy_without_thermal_terms_by_ωB97M-V_kJ_per_mol": 47.9, "centre": "Si2", "centre's_charge": 0.87, "centre's_neighbours": [{"atoms": "Si2–Si10", "group": "SiH(Si)(Si), which leaves", "length_ang": 2.414, "bond_order": 0.8, "charge": 0.01}, {"atoms": "Si2–O1", "group": "OH", "length_ang": 1.75, "bond_order": 0.59, "charge": -0.8, "hydrogen_bonds_accepted": 1, "angle_from_the_leaving_atom": 135}, {"atoms": "Si2–Si3", "group": "SiH(Si)(Si)", "length_ang": 2.355, "bond_order": 0.91, "charge": -0.03, "angle_from_the_leaving_atom": 109}, {"atoms": "Si2–O12", "group": "O(O)", "length_ang": 1.807, "bond_order": 0.5, "charge": -0.56, "hydrogen_bonds_accepted": 0, "angle_from_the_leaving_atom": 75}, {"atoms": "Si2–H19", "group": "H", "length_ang": 1.534, "bond_order": 0.78, "charge": -0.25, "angle_from_the_leaving_atom": 92}], "other_changing_bonds": [{"atoms": "O1–H38", "length_ang": 1.352, "bond_order": 0.29}, {"atoms": "Si10–O12", "length_ang": 2.603, "bond_order": 0.1}, {"atoms": "O12–O13", "length_ang": 1.535, "bond_order": 0.88}, {"atoms": "O13–H41", "length_ang": 1.546, "bond_order": 0.17}, {"atoms": "O15–H38", "length_ang": 1.093, "bond_order": 0.54}, {"atoms": "O17–H41", "length_ang": 1.026, "bond_order": 0.66}]}, {"point": "the products' complex", "molecules": "Si₁₀H₁₆O₂ + Cl⁻ + H₃O⁺ + 3 H₂O", "free_energy_at_25_C_kJ_per_mol": {"ωB97M-V": -494.2, "PBE0-D3(BJ)": -474.8, "r²SCAN-D4": -487.2, "LC-ωPBE-D3(BJ)": -485.0, "ωB97M-V in C-PCM": -496.0}, "energy_without_thermal_terms_by_ωB97M-V_kJ_per_mol": -556.1, "centre": "Si2", "centre's_charge": 1.22, "centre's_neighbours": [{"atoms": "Si2–Si10", "group": "SiH(O)(Si)(Si), which leaves", "length_ang": 3.201, "bond_order": 0, "charge": 0.68}, {"atoms": "Si2–O1", "group": "OH", "length_ang": 1.655, "bond_order": 0.76, "charge": -0.88, "hydrogen_bonds_accepted": 1}, {"atoms": "Si2–Si3", "group": "SiH(Si)(Si)", "length_ang": 2.341, "bond_order": 0.93, "charge": -0.04}, {"atoms": "Si2–O12", "group": "O(Si)", "length_ang": 1.65, "bond_order": 0.71, "charge": -0.99, "hydrogen_bonds_accepted": 1}, {"atoms": "Si2–H19", "group": "H", "length_ang": 1.483, "bond_order": 0.88, "charge": -0.17}]}], "barrier": {"at_25_C_kJ_per_mol": {"ωB97M-V": 101.5, "PBE0-D3(BJ)": 94.8, "r²SCAN-D4": 74.5, "LC-ωPBE-D3(BJ)": 113.7, "ωB97M-V in C-PCM": 107.8}, "range_over_the_methods_kJ_per_mol": 39.2, "that_range_as_percent_of_ωB97M-V's_barrier": 39, "by_ωB97M-V_it_runs": "from the separate reactants to saddle 2", "its_parts_by_ωB97M-V_kJ_per_mol": {"energy_in_a_vacuum": 56.2, "the_continuum": -8.3, "zero_point_energy": -4.4, "thermal_enthalpy": -1.9, "minus_T_times_entropy": 59.9}, "the_same_rise_by_the_structures'_B3LYP-D4_kJ_per_mol": 104.2}, "rates": [{"celsius": 25, "barrier_by_ωB97M-V_kJ_per_mol": 101.5, "log10_of_the_rate_per_second_with_1_mol_per_L_of_etchant_with_its_parts_together": {"ωB97M-V": -5.0, "PBE0-D3(BJ)": -3.8, "r²SCAN-D4": -0.3, "LC-ωPBE-D3(BJ)": -7.1, "ωB97M-V in C-PCM": -6.1}}, {"celsius": 80, "barrier_by_ωB97M-V_kJ_per_mol": 113.0, "log10_of_the_rate_per_second_with_1_mol_per_L_of_etchant_with_its_parts_together": {"ωB97M-V": -3.9, "PBE0-D3(BJ)": -2.8, "r²SCAN-D4": 0.2, "LC-ωPBE-D3(BJ)": -5.6, "ωB97M-V in C-PCM": -4.8}}], "net_reaction": {"about": "That bond's reaction with the neutral reagent, between separate molecules in the continuum with no explicit water, each at 1 mol/L but for water, which is pure. The path's own products may differ from these, as by taking up water. Against eight measured equilibria, ωB97M-V's net reactions are 28 kJ/mol (109%) too favourable for the four in which HF replaces a borate's OH, and 6 (47%) off on average for the rest.", "smiles": "OO + O[SiH]1[SiH]2[SiH2][SiH]3[SiH2][SiH]([SiH2]2)[SiH2][SiH]1[SiH2]3 >> O + O[SiH]1O[SiH]2[SiH2][SiH]3[SiH2][SiH]([SiH2]2)[SiH2][SiH]1[SiH2]3", "free_energy_at_25_C_kJ_per_mol": {"ωB97M-V": -499.3, "PBE0-D3(BJ)": -472.2, "r²SCAN-D4": -487.7, "LC-ωPBE-D3(BJ)": -487.4, "CCSD(T)": -504.1, "ωB97M-V in C-PCM": -501.4}, "energy_without_thermal_terms_by_ωB97M-V_kJ_per_mol": -515.8}, "other_saddles_or_held_points": {"about": "These are the structures' own B3LYP-D4 energies, with no thermal terms, above the reactants' complex. None is on the paths above.", "list": [{"between": ["the reactants' complex", "an adduct"], "is_a_saddle": true, "energy_kJ_per_mol": 55.0, "changing_bonds_ang": ["O–H 1.17", "Si–Cl 2.72", "O–H 1.25"]}, {"between": ["the reactants' complex", "an adduct"], "is_a_saddle": true, "energy_kJ_per_mol": 78.8, "changing_bonds_ang": ["Si–O 2.04", "O–H 1.26", "O–H 1.16"]}, {"between": ["an adduct", "a side reaction's product"], "is_a_saddle": true, "energy_kJ_per_mol": 89.9, "changing_bonds_ang": ["Si–Si 2.45", "Si–O 1.79", "Si–O 2.58", "O–O 1.63", "O–H 1.53", "O–H 1.03"]}, {"between": ["the products' complex", "a side reaction's product"], "is_a_saddle": true, "energy_kJ_per_mol": 90.2, "changing_bonds_ang": ["O–Si 1.96", "O–H 1.03", "Si–Si 2.46", "Si–O 2.56", "O–O 1.59", "O–H 1.51", "O–H 1.53", "O–H 1.39", "O–H 1.08", "O–H 1.04"]}, {"between": ["the reactants' complex", "the products' complex"], "is_a_saddle": true, "energy_kJ_per_mol": 97.0, "changing_bonds_ang": ["Si–Si 2.48", "Si–O 1.79", "Si–O 2.61", "O–O 1.62", "O–H 1.44", "O–H 1.54", "O–H 1.06", "O–H 1.03"]}, {"between": ["intermediate 1", "a side reaction's product"], "is_a_saddle": true, "energy_kJ_per_mol": 105.6, "changing_bonds_ang": ["O–Si 1.90", "Si–Si 2.51", "Si–O 2.95", "Si–O 2.38", "O–O 1.77", "O–H 1.10", "O–H 1.36"]}]}, "starts_in_the_search": 8583, "series": ["A bond on an edge of a ten-atom cage cut from silicon and capped with H, as on a (100) face, in which what changes is the centre's groups", "SiH(OH)–Si on an edge of a ten-atom cage cut from silicon and capped with H, as on a (100) face with each etchant"], "structures_ang": {"the separate cluster": ["O -1.976 -3.058 0.695", "Si -0.884 -2.355 -0.363", "Si 1.015 -1.841 0.912", "Si 2.613 -0.806 -0.463", "Si 1.733 1.164 -1.385", "Si 1.101 2.618 0.346", "Si -0.516 1.591 1.704", "Si 0.389 -0.368 2.629", "Si -2.395 1.059 0.401", "Si -1.772 -0.402 -1.326", "Si -0.151 0.630 -2.676", "H -2.850 -3.300 0.350", "H -0.534 -3.320 -1.445", "H 1.585 -3.091 1.494", "H 3.022 -1.736 -1.552", "H 3.824 -0.490 0.345", "H 2.763 1.818 -2.243", "H 0.550 3.876 -0.231", "H 2.293 2.974 1.164", "H -0.912 2.523 2.800", "H 1.577 -0.027 3.460", "H -0.615 -1.022 3.514", "H -2.979 2.306 -0.166", "H -3.434 0.418 1.254", "H -2.968 -0.747 -2.151", "H -0.719 1.867 -3.280", "H 0.240 -0.282 -3.787"], "the reactants' complex": ["O -0.492 0.012 2.186", "Si -1.224 -0.925 1.002", "Si 0.363 -1.763 -0.517", "Si 1.394 0.014 -1.652", "Si -0.228 1.292 -2.767", "Si -1.313 -0.075 -4.337", "Si -2.341 -1.881 -3.245", "Si -0.723 -3.128 -2.089", "Si -3.918 -1.049 -1.719", "Si -2.855 0.323 -0.137", "Si -1.807 2.114 -1.237", "O 4.054 2.210 2.602", "O 3.516 1.355 1.574", "Cl 1.842 2.164 4.847", "O 0.940 2.224 1.800", "O 3.242 -1.167 2.566", "O 1.228 -0.636 3.983", "H -0.041 0.864 1.930", "H -1.848 -2.047 1.752", "H 1.394 -2.549 0.226", "H 2.149 0.867 -0.698", "H 2.363 -0.528 -2.645", "H 0.429 2.434 -3.468", "H -0.325 -0.581 -5.329", "H -2.340 0.713 -5.074", "H -3.025 -2.753 -4.244", "H -1.371 -4.280 -1.402", "H 0.275 -3.672 -3.051", "H -4.953 -0.260 -2.443", "H -4.603 -2.177 -1.027", "H -3.856 0.843 0.840", "H -1.141 3.002 -0.243", "H -2.826 2.926 -1.960", "H 1.442 0.278 4.364", "H 2.602 1.715 1.424", "H 3.428 2.097 3.365", "H 0.541 3.002 1.379", "H 1.073 2.458 2.747", "H 3.397 -0.286 2.139", "H 3.009 -1.772 1.843", "H 0.484 -0.467 3.303", "H 2.066 -0.912 3.414"], "saddle 1": ["O 0.522 2.285 -0.230", "Si -0.290 0.651 -0.962", "Si 1.783 -0.412 -1.266", "Si 3.251 0.286 0.428", "Si 2.305 -0.151 2.532", "Si 2.019 -2.474 2.718", "Si 0.561 -3.234 1.040", "Si 1.501 -2.732 -1.052", "Si -1.507 -2.169 1.353", "Si -1.263 0.158 1.133", "Si 0.209 0.872 2.815", "O -1.314 -0.832 -1.710", "O -1.027 -1.036 -3.110", "Cl -1.917 3.943 0.191", "O 2.231 3.429 -1.872", "O -3.697 -0.432 -1.652", "O -4.003 2.116 -1.293", "H 1.166 2.747 -0.852", "H -0.868 1.482 -2.045", "H 2.368 -0.084 -2.599", "H 4.528 -0.477 0.325", "H 3.584 1.730 0.289", "H 3.233 0.317 3.604", "H 1.462 -2.812 4.058", "H 3.338 -3.156 2.591", "H 0.391 -4.711 1.168", "H 0.664 -3.288 -2.148", "H 2.836 -3.392 -1.132", "H -2.525 -2.697 0.404", "H -1.984 -2.479 2.731", "H -2.597 0.795 1.300", "H -0.331 0.448 4.139", "H 0.338 2.353 2.839", "H -4.117 -0.924 -0.926", "H -1.316 -0.201 -3.529", "H 3.128 3.123 -1.659", "H 2.083 3.138 -2.787", "H -0.218 2.943 -0.041", "H -3.835 0.562 -1.467", "H -2.538 -0.662 -1.661", "H -4.841 2.342 -0.860", "H -3.314 2.635 -0.806"], "intermediate 1": ["O 0.564 2.280 -0.179", "Si -0.299 0.582 -0.994", "Si 1.814 -0.411 -1.256", "Si 3.260 0.300 0.449", "Si 2.305 -0.146 2.546", "Si 2.036 -2.472 2.727", "Si 0.594 -3.242 1.040", "Si 1.552 -2.734 -1.042", "Si -1.483 -2.191 1.344", "Si -1.252 0.136 1.122", "Si 0.198 0.857 2.818", "O -1.300 -0.808 -1.702", "O -0.987 -1.023 -3.103", "Cl -1.959 3.905 0.171", "O 2.239 3.409 -1.928", "O -3.776 -0.341 -1.658", "O -4.023 2.124 -1.313", "H 1.181 2.735 -0.820", "H -0.808 1.512 -2.030", "H 2.415 -0.087 -2.582", "H 4.544 -0.454 0.359", "H 3.590 1.745 0.315", "H 3.223 0.325 3.626", "H 1.476 -2.816 4.065", "H 3.362 -3.143 2.608", "H 0.437 -4.722 1.169", "H 0.723 -3.294 -2.144", "H 2.886 -3.396 -1.113", "H -2.492 -2.729 0.390", "H -1.962 -2.515 2.719", "H -2.594 0.758 1.282", "H -0.346 0.417 4.135", "H 0.313 2.338 2.859", "H -4.199 -0.829 -0.929", "H -1.421 -0.271 -3.550", "H 3.141 3.101 -1.743", "H 2.051 3.093 -2.826", "H -0.187 2.920 -0.016", "H -3.880 0.698 -1.469", "H -2.756 -0.582 -1.660", "H -4.858 2.346 -0.871", "H -3.320 2.625 -0.818"], "saddle 2": ["O 0.043 -1.347 -2.760", "Si -0.595 -0.506 -1.365", "Si -1.786 -1.852 0.156", "Si -3.913 -0.919 0.484", "Si -3.714 1.264 1.321", "Si -2.632 1.130 3.402", "Si -0.473 0.247 3.128", "Si -0.646 -1.906 2.205", "Si 0.717 1.705 1.723", "Si -0.294 1.680 -0.387", "Si -2.444 2.598 -0.138", "O 1.037 -0.547 -0.590", "O 1.923 -1.801 -0.592", "Cl 3.843 0.265 -4.394", "O 2.335 -2.016 -3.273", "O 3.778 1.515 -1.604", "O 4.002 -0.395 -0.056", "H -0.578 -1.411 -3.501", "H -1.773 -0.015 -2.217", "H -1.966 -3.255 -0.332", "H -4.712 -1.730 1.448", "H -4.666 -0.901 -0.803", "H -5.071 1.859 1.509", "H -2.545 2.483 4.022", "H -3.429 0.270 4.323", "H 0.187 0.160 4.465", "H 0.730 -2.453 1.993", "H -1.303 -2.808 3.195", "H 0.690 3.057 2.357", "H 2.147 1.292 1.651", "H 0.484 2.564 -1.314", "H -2.380 3.981 0.418", "H -3.145 2.689 -1.452", "H 3.920 -0.067 0.859", "H 2.649 -2.165 -2.355", "H 2.915 1.951 -1.498", "H 2.864 -1.230 -3.654", "H 1.302 -1.699 -3.103", "H 3.891 0.454 -0.719", "H 3.783 1.153 -2.533", "H 3.207 -1.020 -0.224", "H 1.620 -2.273 0.208"], "the products' complex": ["O 1.281 0.960 -2.065", "Si 1.182 1.556 -0.525", "Si 2.741 0.344 0.734", "Si 2.675 0.904 3.013", "Si 0.763 0.057 4.078", "Si 0.621 -2.263 3.740", "Si 0.496 -2.736 1.443", "Si 2.466 -1.967 0.429", "Si -1.422 -1.722 0.547", "Si -1.489 0.592 0.954", "Si -1.180 1.064 3.235", "O -0.364 1.411 0.036", "O 0.481 -1.422 -3.150", "Cl 0.001 2.589 -4.351", "O -3.193 0.342 -2.681", "O -1.350 -0.126 -4.349", "O -2.137 2.739 -1.994", "H 0.145 -2.055 -2.497", "H 1.459 3.012 -0.559", "H 4.073 0.740 0.189", "H 3.884 0.334 3.669", "H 2.727 2.384 3.165", "H 0.867 0.343 5.539", "H -0.584 -2.794 4.435", "H 1.819 -2.931 4.321", "H 0.397 -4.211 1.243", "H 2.473 -2.290 -1.024", "H 3.620 -2.666 1.059", "H -1.521 -1.993 -0.914", "H -2.620 -2.309 1.211", "H -2.814 1.117 0.529", "H -2.362 0.521 3.964", "H -1.138 2.538 3.443", "H -0.915 0.777 -4.448", "H 0.853 -0.671 -2.627", "H -4.070 0.453 -3.081", "H -2.913 1.250 -2.380", "H 0.920 1.511 -2.808", "H -0.646 -0.720 -3.870", "H -2.146 0.017 -3.688", "H -1.584 2.505 -1.227", "H -1.497 2.817 -2.737"]}, "run_times": ["search by a learned potential (OrbMol-v2) plus a model of solvation (42 atoms): 1,581 s on 32 vCPUs (AMD EPYC).", "convergence of saddles, with the descents to their ends, by B3LYP-D4 in C-PCM water, in PySCF, 19 runs (42 atoms): 277 to 12,892 s each on 32 vCPUs (AMD EPYC, Intel Xeon).", "relaxation of the lowest candidates by B3LYP-D4 in C-PCM water, in PySCF, 6 runs (42 atoms): 258 to 2,891 s each on 32 vCPUs (AMD EPYC, Intel Xeon).", "vibrations by B3LYP-D4 in C-PCM water, in PySCF, 17 runs (27 to 42 atoms): 805 to 3,909 s each on 32 vCPUs (AMD EPYC, Intel Xeon).", "def2-TZVPD single points in PySCF, in four functionals in SMD water, and in ωB97M-V also in C-PCM and a vacuum, 8 runs (42 atoms): 1,185 to 1,900 s each on 16 vCPUs (AMD EPYC).", "search by a learned potential (OrbMol-v2) plus a model of solvation, 3 runs (15 to 28 atoms): 56 to 351 s each on 16 vCPUs (AMD EPYC).", "relaxation of the lowest candidates by B3LYP-D4 in C-PCM water, in PySCF, 2 runs (27 to 28 atoms): 231 to 322 s each on 16 vCPUs (AMD EPYC).", "relaxation of the lowest candidates by B3LYP-D4 in C-PCM water, in PySCF, 3 runs (3 to 15 atoms): 17 to 183 s each on 4 vCPUs (AMD EPYC).", "vibrations by B3LYP-D4 in C-PCM water, in PySCF, 3 runs (3 to 15 atoms): 7 to 344 s each on 4 vCPUs (AMD EPYC).", "search by a learned potential (OrbMol-v2) plus a model of solvation, 2 runs (3 to 4 atoms): 10 to 60 s each on 4 vCPUs (AMD EPYC).", "def2-TZVPD single points in PySCF, in four functionals in SMD water, and in ωB97M-V also in C-PCM and a vacuum, 2 runs (27 to 28 atoms): 626 to 688 s each on 8 vCPUs (AMD EPYC).", "def2-TZVPD single points in PySCF, in four functionals in SMD water, and in ωB97M-V also in C-PCM and a vacuum, 3 runs (3 to 15 atoms): 18 to 175 s each on 4 vCPUs (AMD EPYC)."]}